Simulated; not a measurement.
{"what": "The least recoil energy that knocks HfF₅ off a surface, as in sputtering and in the ion step of plasma atomic layer etching", "surface": "a rearranged form of amorphous HfO₂ with F, then modified (added HF: 1 in the cell, or 0.8 per nm²)", "kick": "It's given to the group HfF₅, led by its Hf, with ligands that it shared with its neighbours, along the outward normal. All its atoms get the same velocity, whereas a real collision usually hits one. Of a recoil of the Hf alone, only 65% would be the motion of the group as a whole, so its threshold could be quite different.", "series": "Other records change the material, its ending, the modifier, its coverage, the kicked atoms or the angle.", "method": "Born–Oppenheimer molecular dynamics in plane-wave PAW DFT, with r²SCAN in VASP, a cutoff of 400 eV and no dipole correction. It has Γ alone, Gaussian smearing of 0.08 eV, whose free energy it follows, and the PAW files F, H, Hf_pv and O.", "search": "The kicked atoms are given one common velocity, and the rest start still, at 0 K. Velocity Verlet moves them on VASP's forces, with no thermostat and a time step that keeps each move under about 0.1 Å. As bonds stretch, the electrons are solved again from spin-polarised starts, and a lower state is taken. A trial near the threshold then goes back to about where that state became the lower. The energy that it still gains is added to the outward motion of the kicked atoms and their ligands. A trial ends once the leading atom has turned back, or has come clear, with whatever it carries, by 2.5 Å more than the covalent radii's sum and at least 4 Å, or by 0.8 Å less once it's over the whole slab and pulled by under 0.2 eV/Å. One that does neither in 1.6 ps or 700 steps, or that nears the slab's next image, counts as not leaving. One that is clear counts as leaving if it has energy to spare. That is its kinetic energy along the normal, less the binding that remains and the numerical drift of the total energy, of which a hot molecule, or one with atoms that weren't kicked, is charged only its rise's share. The binding comes from the slab and the fragment calculated apart, each neutral and as it stands. Kicks are tried until one that takes it off and one that doesn't lie within 6%. That assumes that a stronger kick never does less, which can fail where the atom runs into others or can take them with it. Where that seemed likely, a weaker kick was tried too.", "limits": "This is one site and one direction, and counts only the first flight. What leaves is taken to be neutral, and the electrons stay in their lowest state that was found. Their total spin is free to change, which a real flight may be too quick for, and would then cost more. There are no vibrations, which would spread the threshold, and no spin–orbit coupling, which would lower it for a heavy open-shell atom. It isn't the ion energy at which sputtering begins, since an ion passes on only part of its energy, and that has to be turned outwards.", "check_against_measurements": "Three thresholds in r²SCAN were checked against electron-beam damage. A threshold's largest part is the energy to free an atom, which was checked by 24 elements' cohesive energies, without zero-point or spin–orbit terms. In r²SCAN those are a mean of 0.36 eV (6%) off, and the differences between elements 0.51 eV (25%), of which 94% have the right sign. The three thresholds meet the marks that were set beforehand, and those differences miss theirs, of 20%. Neither check has a surface of this sort, so it's unchecked.", "slab": "Hf₂₈F₉H₇O₅₅, over 119 Å². The slab was cut from a glass that the learned potential PET-MAD-S 1.6 quenched from the melt, and that r²SCAN+rVV10 relaxed to zero stress. Its lower part is held, and carries three split water molecules. That potential placed the water, and annealed the slab, and r²SCAN+rVV10 then chose among several forms. The top's F atoms took the places of the hydroxyls from four split water molecules. This is one patch of 1.2 nm² of one glass, whose sites differ from each other and from other patches'. All that, and any count in its name, describes the surface as it was first made. A further search with nothing added, on learned potentials and then in DFT, found a rearranged form, which is the start here. Its energy against the first, in eV a cell, is -0.29 in r²SCAN+rVV10, -0.28 in RPBE and -0.23 in rev-vdW-DF2. Back bonds broken: 5 Hf–F and 4 Hf–O. New ones: 3 Hf–O and 4 Hf–F. A real surface needn't have this form. The modified layer is the lowest, in r²SCAN+rVV10 in our DFT code, of those that learned potentials proposed after 4,489 trial structures. A plasma leaves a layer that is less ordered, and often thicker. Its lattice is r²SCAN+rVV10's, from our DFT code. Its free atoms were relaxed in r²SCAN in VASP, to a largest force of 0.03 eV/Å.", "threshold_in_r²SCAN": {"eV": 8.25, "between_eV": [8.112, 8.378], "found": "as the middle of those two kicks, to within 1.6%", "the_Hf_leaves_just_above_it_as": "HfF₄"}, "the_kicked_atoms": {"about": "In r²SCAN, before the kick. Bonds are judged by distance, up to 1.25 times the covalent radii's sum, but none is counted between a compound's cations, and only one for an H on a non-metal. Bader's charges scatter by about 0.1 e between like atoms.", "kicked_mass_Da": 273.5, "depth_of_the_Hf_under_the_highest_atom_Å": 1.82, "bonds_to_the_rest_Å": {"Hf–O": [2.1, 2.22, 2.9], "F–Hf": [2.02, 2.07, 2.1, 2.12]}, "bonds_within_the_group_Å": {"Hf–F": [1.89, 2.07, 2.12, 2.15, 2.22]}, "Bader_charges_e": {"the_kicked_Hf": 2.75, "the_whole_group": -0.85, "mean_of_the_atoms_that_hold_it": {"Hf": 2.66, "O": -1.3}}, "the_slab's_gap_on_these_k_points_eV": 4.28}, "frozen_removal_energy": {"about": "The energy to take the kicked atoms far away with every atom frozen, theirs and the slab's, as single points on the r²SCAN structure. The slab and the free atoms are each neutral, and each the lowest that a few starting spins led to. The other methods start from r²SCAN's electronic states, and only rVV10 has long-range dispersion. Nothing relaxes, so it's more than a desorption energy.", "eV": {"r²SCAN": 15.38, "r²SCAN+rVV10": 15.85, "PBEsol": 14.56, "RPBE": 12.21, "HSE06": 15.24}, "the_methods": "agree that it costs energy", "spread_eV": 3.64, "spread_%_of_r²SCAN's": 23.7, "moments_in_r²SCAN_μB": {"free HfF₅": 1, "the slab that is left": 1.0}}, "trials_in_r²SCAN": [{"kick_eV": 7.854, "outcome": "the Hf turned back", "after_fs": 483, "steps_calculated": 322, "highest_rise_of_the_group's_centre_Å": 2.85, "drift_of_the_total_energy_%_of_the_kick": 9.0}, {"kick_eV": 8.112, "outcome": "the Hf turned back", "kicked_atoms_that_the_Hf_left_behind": ["F"], "after_fs": 798, "steps_calculated": 532, "highest_rise_of_the_group's_centre_Å": 3.72, "drift_of_the_total_energy_%_of_the_kick": 14.3}, {"kick_eV": 8.378, "outcome": "HfF₄ leaves", "kicked_atoms_that_the_Hf_left_behind": ["F"], "after_fs": 429, "steps_calculated": 286, "highest_rise_of_the_group's_centre_Å": 4.05, "binding_that_remains_eV": 0.15, "spare_eV": 0.16, "drift_of_the_total_energy_%_of_the_kick": 7.6}, {"kick_eV": 10.14, "outcome": "HfF₄ leaves", "kicked_atoms_that_the_Hf_left_behind": ["F"], "after_fs": 316, "steps_calculated": 211, "highest_rise_of_the_group's_centre_Å": 4.93, "kinetic_energy_along_the_normal_eV": 2.25, "binding_that_remains_eV": 0.01, "spare_eV": 2.09, "drift_of_the_total_energy_%_of_the_kick": 5.5}, {"kick_eV": 13.09, "outcome": "HfF₄ leaves", "kicked_atoms_that_the_Hf_left_behind": ["F"], "after_fs": 187, "steps_calculated": 125, "highest_rise_of_the_group's_centre_Å": 4.13, "kinetic_energy_along_the_normal_eV": 4.91, "binding_that_remains_eV": 0.26, "spare_eV": 4.49, "drift_of_the_total_energy_%_of_the_kick": 3.3}, {"kick_eV": 21.82, "outcome": "HfF₄ leaves", "kicked_atoms_that_the_Hf_left_behind": ["F"], "after_fs": 143, "steps_calculated": 100, "highest_rise_of_the_group's_centre_Å": 4.59, "kinetic_energy_along_the_normal_eV": 11.51, "binding_that_remains_eV": 0.24, "spare_eV": 11.02, "drift_of_the_total_energy_%_of_the_kick": 2.2}], "the_slowest_flight_that_left": {"about": "In r²SCAN, after the kick of 8.378 eV. The rise, the kinetic energy and the pull are along the normal, for the centre of mass of the kicked atoms with any ligands that hung on them, less any that have broken away. Their moment is that within the PAW spheres, which hold only part of it.", "columns": ["fs", "rise_Å", "kinetic_energy_eV", "the_cell's_potential_energy_eV", "pull_back_eV_per_Å", "moment_μB"], "rows": [[22.3, 0.51, 5.8, 1.87, 6.87, 0.0], [52.3, 1.02, 3.0, 3.65, 2.82, 0.0], [88.3, 1.52, 2.54, 5.03, 2.16, 0.0], [130.3, 2.0, 1.37, 5.23, 1.94, 0.0], [188.8, 2.51, 0.77, 5.73, 1.47, 0.0], [275.8, 3.0, 0.38, 6.11, 1.7, 0.0], [379.3, 3.5, 0.43, 6.3, 0.26, 0.0], [424.3, 4.03, 0.42, 6.08, 0.16, 0.0]], "hardest_pull_eV_per_Å": 6.9, "at_a_rise_of_Å": 0.44, "as_HfF₄_comes_clear": {"angle_from_the_normal_deg": 43, "kinetic_energy_of_its_sideways_motion_eV": 0.37, "kinetic_energy_of_its_rotation_and_vibration_eV": 0.47, "kinetic_energy_of_the_slab_eV": 1.66, "largest_move_of_an_atom_of_the_slab_Å": 2.22}}, "tests_of_the_method": {"The frozen removal energy in r²SCAN on a shifted 2×2 mesh": {"eV": 15.39, "difference_eV": 0.02, "difference_%": 0.1}}, "structure": {"about": "In Å, with atoms counted from 0.", "cell": [[11.045, 0.0, 0.0], [-0.301, 10.819, 0.0], [0.0, 0.0, 26.7]], "symbols": ["O", "O", "O", "Hf", "Hf", "O", "O", "O", "Hf", "O", "Hf", "Hf", "O", "O", "O", "O", "O", "Hf", "O", "Hf", "Hf", "O", "O", "O", "O", "O", "O", "Hf", "O", "O", "Hf", "O", "Hf", "Hf", "O", "Hf", "O", "O", "O", "Hf", "O", "H", "H", "O", "H", "H", "O", "H", "H", "O", "Hf", "O", "O", "O", "O", "O", "Hf", "Hf", "O", "O", "Hf", "O", "O", "Hf", "O", "O", "O", "O", "Hf", "O", "Hf", "O", "Hf", "O", "O", "O", "O", "Hf", "Hf", "Hf", "Hf", "O", "O", "O", "Hf", "O", "O", "Hf", "O", "F", "F", "F", "F", "F", "F", "F", "F", "F", "H"], "positions": [[4.261, 1.958, 4.916], [9.528, 8.735, 4.066], [10.165, 4.413, 4.75], [1.026, 4.792, 4.981], [-0.088, 9.996, 4.558], [4.146, 7.474, 2.655], [6.901, 8.256, 4.61], [1.971, 3.436, 3.627], [3.057, 7.979, 4.209], [5.046, 4.194, 6.951], [2.333, 1.742, 4.914], [5.618, 2.347, 6.356], [9.872, 0.572, 5.287], [7.57, 2.533, 5.751], [1.544, 9.102, 3.87], [0.983, 5.385, 6.872], [2.018, 6.307, 4.3], [8.725, 8.243, 5.782], [9.403, 6.454, 6.39], [8.717, 4.309, 6.109], [5.617, 9.168, 6.042], [10.53, 9.066, 6.431], [4.279, 2.08, 8.061], [5.564, 0.263, 6.567], [1.72, 0.124, 5.932], [3.958, 7.954, 6.117], [6.887, 7.56, 6.973], [8.797, 1.012, 6.78], [7.66, 9.826, 6.836], [9.74, 2.813, 7.216], [-0.152, 6.857, 7.828], [7.726, 4.499, 7.956], [0.732, 10.249, 7.7], [0.517, 3.438, 7.92], [1.548, 3.061, 6.13], [6.206, 5.764, 7.69], [1.466, 8.172, 7.661], [6.846, 1.814, 8.203], [5.192, 9.052, 8.168], [3.387, 7.977, 8.179], [6.962, 5.309, 5.578], [6.879, 6.044, 4.958], [6.892, 8.544, 3.691], [1.034, 0.885, 3.479], [0.503, 1.544, 3.021], [2.618, 3.776, 3.006], [4.565, 9.685, 4.312], [4.377, 10.627, 4.22], [3.936, 6.808, 2.0], [4.202, 6.121, 8.353], [4.12, 3.982, 8.889], [9.339, 8.112, 8.732], [10.037, 0.154, 8.229], [10.322, 5.047, 8.618], [5.934, 4.495, 9.711], [2.813, 10.215, 8.582], [5.157, 0.306, 8.606], [7.335, 8.738, 8.74], [1.01, 1.483, 8.347], [3.943, 2.923, 10.865], [7.531, 3.066, 9.541], [-0.006, 3.152, 10.202], [0.293, 6.949, 9.961], [4.264, 4.975, 12.886], [6.725, 6.906, 9.4], [0.485, 9.859, 9.846], [4.523, 0.189, 10.545], [6.662, 10.527, 9.443], [10.835, 1.038, 10.002], [8.389, 4.355, 10.862], [10.218, 5.174, 10.592], [8.9, 1.673, 10.142], [2.348, 10.276, 10.719], [2.148, 3.97, 9.115], [6.599, 1.952, 10.994], [7.865, 8.94, 10.776], [2.895, 8.064, 10.156], [9.88, 8.537, 10.704], [7.071, 5.926, 11.055], [7.911, 0.172, 11.108], [4.932, 1.588, 11.971], [1.652, 1.284, 11.035], [9.615, 10.538, 11.389], [0.757, 5.085, 11.765], [1.899, 3.436, 11.089], [8.953, 6.696, 11.255], [3.184, 5.345, 11.119], [1.876, 6.91, 11.448], [5.48, 6.697, 12.182], [2.156, 8.958, 12.248], [4.841, 2.921, 13.493], [3.491, 0.41, 12.741], [6.535, 0.125, 12.653], [0.036, 7.882, 12.254], [2.577, 3.701, 13.059], [2.866, 6.578, 13.231], [4.56, 5.383, 14.705], [6.227, 4.52, 12.393], [5.083, 7.569, 12.065]], "held_atoms": [0, 1, 2, 3, 4, 5, 6, 7, 8, 9, 10, 11, 12, 13, 14, 15, 16, 17, 18, 19, 20, 21, 22, 23, 24, 25, 26, 27, 28, 29, 30, 31, 32, 33, 34, 35, 36, 37, 38, 39, 40, 41, 42, 43, 44, 45, 46, 47, 48], "kicked_atoms": [63, 96, 97, 94, 95, 90], "direction_of_the_kick": [0, 0, 1], "moves_of_over_0.2_Å_by_the_end_of_the_trial_at_8.378_eV": {"Hf 63": [-0.15, -1.42, 4.14], "O 83": [-0.14, -0.07, 0.18], "O 86": [-0.21, 0.07, 0.14], "O 88": [0.67, -0.12, 0.46], "F 89": [0.09, 0.21, 0.03], "F 90": [0.54, 0.09, -0.25], "F 91": [0.16, 0.55, 0.43], "F 94": [0.56, 0.66, 2.52], "F 95": [1.91, -1.7, 4.91], "F 96": [-1.44, -2.82, 3.48], "F 97": [-0.51, -2.17, 4.48], "H 98": [1.07, -1.21, 1.52]}}, "run_times": ["r²SCAN relaxation in VASP (99 atoms): 730 s on 16 vCPUs (AMD EPYC).", "single point in VASP (r²SCAN), 8 runs (93 to 99 atoms): 147 to 1,175 s each on 16 vCPUs (AMD EPYC, Intel Xeon).", "single points of a free atom or molecule in VASP, in several spin states (r²SCAN), 5 runs (5 to 6 atoms): 225 to 469 s each on 16 vCPUs (AMD EPYC, Intel Xeon).", "a leg of a r²SCAN trajectory in VASP, 31 runs (99 atoms): 528 to 5,653 s each on 16 vCPUs (AMD EPYC, Intel Xeon).", "single points in VASP (r²SCAN, r²SCAN+rVV10, PBEsol, RPBE), 2 runs (93 to 99 atoms): 459 to 610 s each on 16 vCPUs (AMD EPYC).", "single points of a free atom or molecule in VASP, in several spin states (r²SCAN, r²SCAN+rVV10, PBEsol, RPBE) (6 atoms): 494 s on 16 vCPUs (AMD EPYC).", "r²SCAN single point in VASP, with Bader's charges by critic2 (99 atoms): 288 s on 16 vCPUs (AMD EPYC).", "single points in VASP (r²SCAN, HSE06), 2 runs (93 to 99 atoms): 783 to 2,324 s each on 16 vCPUs (AMD EPYC, Intel Xeon).", "single points of a free atom or molecule in VASP, in several spin states (r²SCAN, HSE06) (6 atoms): 643 s on 16 vCPUs (Intel Xeon)."]}